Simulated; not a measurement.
{"formula": "La2Hf2O5Se2", "space_group": "I4/mmm", "property": "phonon spectrum", "method": {"name": "harmonic phonons by finite displacements in r²SCAN", "program": "The DFT code for the forces and phonopy 4.13 for the interpolation, with our own scripts for the force constants and sums", "known_error": "In our tests of r²SCAN on insulators without moments, the highest optical frequency at Γ, without any longitudinal shift, was typically 1.3% from the measured one (91 crystals) and the entropy at 298 K 1.2% (62), with nine in ten within about 6 and 4%, but one soft polar mode was 30% too low."}, "notes": ["The force constants are from frozen waves at 4 distinct wavevectors, on a superlattice that is at least 8 Å across.", "The LO–TO splitting is from Born charges and ε∞ found by perturbation theory with r²SCAN.", "The optical frequencies at Γ are without the shift of the longitudinal modes.", "The sums over the modes are given whether or not the crystal survives to each temperature, and leave out anharmonicity and thermal expansion.", "An instability between the calculated wavevectors could be missed, as could a weak one to a uniform strain.", "The Debye temperature is that of a Debye spectrum with the same mean frequency, and can lie far from the usual one, which rests on the sound waves.", "The dispersion's lines are in the reciprocal axes of the conventional cell, and run from Γ up to the wave that doubles the primitive cell. A point with * is interpolated, which is least sure for the lowest branches, and can make a real mode imaginary. At ζ = 0 the longitudinal modes have their shift for that direction. On a superlattice under 10 Å across, a low mode with * can be off by half or more, as one was in our test of HfVGe. Here the interpolation may well make the lowest modes too soft.", "Wavevectors q are in the reciprocal axes of the conventional cell.", "The values leave out spin–orbit coupling.", "The remaining notes are on the crystal's structure and ground state.", "The gap in r²SCAN is typically 20 to 30% too narrow, by our tests.", "With spin–orbit coupling a gap in r²SCAN is usually too narrow, so it needn't be nearer the real one than the gap without."], "caution": "Some of these results are doubtful; see the notes after them.", "values": {"has_imaginary_modes": false, "highest_frequency_cm-1": 961, "optical_frequencies_at_gamma_cm-1": [45, 45, 101, 101, 103, 111, 111, 116, 165, 165, 167, 172, 172, 174, 199, 199, 220, 259, 259, 261, 261, 293, 298, 391, 477, 502, 502, 503, 503, 863], "highest_longitudinal_frequency_at_gamma_cm-1": 961, "frequencies_at_zone_boundary_cm-1": {"q = (0, 0, 1)": [26, 26, 35, 35, 47, 76, 106, 106, 107, 107, 136, 165, 165, 172, 172, 175, 189, 199, 199, 222, 259, 259, 261, 261, 293, 298, 465, 477, 502, 502, 503, 503, 961], "q = (1/2, 0, 1/2)": [77, 82, 86, 92, 103, 121, 121, 122, 123, 147, 147, 150, 159, 163, 181, 193, 194, 200, 222, 222, 314, 325, 326, 334, 336, 358, 364, 377, 478, 478, 612, 688, 843], "q = (1/2, 1/2, 0)": [98, 100, 104, 104, 108, 112, 113, 139, 139, 144, 145, 162, 162, 163, 173, 176, 182, 222, 223, 231, 241, 242, 302, 303, 329, 329, 445, 446, 517, 519, 651, 740, 844]}, "dispersion_cm-1": {"(ζ, 0, 0)": {"ζ = 0": [0, 0, 0, 45, 45, 101, 102, 103, 111, 111, 116, 165, 167, 172, 172, 174, 179, 199, 199, 220, 259, 259, 261, 293, 298, 359, 391, 477, 502, 503, 503, 590, 863], "ζ = 1/2*": [77, 82, 86, 92, 103, 121, 121, 122, 123, 147, 147, 150, 160, 162, 182, 192, 196, 200, 222, 223, 314, 325, 326, 334, 336, 358, 364, 377, 478, 478, 612, 688, 843], "ζ = 1": [26, 26, 35, 35, 47, 76, 106, 106, 107, 107, 136, 165, 165, 172, 172, 175, 189, 199, 199, 222, 259, 259, 261, 261, 293, 298, 465, 477, 502, 502, 503, 503, 961]}, "(ζ, ζ, 0)": {"ζ = 0": [0, 0, 0, 45, 45, 101, 102, 103, 111, 111, 116, 165, 167, 172, 172, 174, 179, 199, 199, 220, 259, 259, 261, 293, 298, 359, 391, 477, 502, 503, 503, 590, 863], "ζ = 1/4*": [54, 78, 83, 94, 96, 125, 131, 133, 146, 147, 154, 155, 158, 175, 181, 183, 184, 201, 207, 233, 245, 247, 296, 313, 346, 381, 393, 409, 505, 508, 589, 671, 841], "ζ = 1/2": [98, 100, 104, 104, 108, 112, 113, 139, 139, 144, 145, 162, 162, 163, 173, 176, 182, 222, 223, 231, 241, 242, 302, 303, 329, 329, 445, 446, 517, 519, 651, 740, 844]}, "(0, 0, ζ)": {"ζ = 0": [0, 0, 0, 45, 45, 101, 101, 103, 111, 111, 125, 165, 165, 172, 172, 174, 193, 199, 199, 220, 259, 259, 261, 261, 293, 298, 465, 477, 502, 502, 503, 503, 961], "ζ = 1/2*": [15, 15, 29, 41, 41, 90, 103, 103, 110, 110, 132, 165, 165, 172, 172, 174, 191, 199, 199, 221, 259, 259, 261, 261, 293, 298, 465, 477, 502, 502, 503, 503, 961], "ζ = 1": [26, 26, 35, 35, 47, 76, 106, 106, 107, 107, 136, 165, 165, 172, 172, 175, 189, 199, 199, 222, 259, 259, 261, 261, 293, 298, 465, 477, 502, 502, 503, 503, 961]}}, "density_of_states": {"bin_width_cm-1": 50, "percent_of_modes": [1, 11, 19, 21, 10, 5, 9, 5, 4, 3, 4, 1, 2, 2, 1, 0, 2, 1, 0, 0]}, "mean_frequency_cm-1": 262, "mean_frequency_by_element_cm-1": {"La": 132, "Hf": 165, "O": 398, "Se": 147}, "debye_temperature_of_the_mean_frequency_K": 502, "widest_gap_cm-1": 100, "branch_groups": [{"branches": 32, "range_cm-1": [0, 740], "kinetic_energy_percent": {"O": 44, "Hf": 19, "La": 19, "Se": 19}}, {"branches": 1, "range_cm-1": [840, 961], "kinetic_energy_percent": {"O": 98}}], "zero_point_energy_meV_per_atom": 48.7, "vibrational_free_energy_meV_per_atom": {"50 K": 48, "100 K": 46, "200 K": 31, "298 K": 8, "600 K": -103, "1000 K": -308}, "vibrational_entropy_J_per_K_mol_atoms": {"50 K": 2.3, "100 K": 8.2, "200 K": 18.9, "298 K": 26.8, "600 K": 42.7, "1000 K": 55.1}, "isochoric_heat_capacity_J_per_K_mol_atoms": {"50 K": 5.1, "100 K": 12.0, "200 K": 18.6, "298 K": 21.3, "600 K": 23.8, "1000 K": 24.5}, "isochoric_specific_heat_at_298_K_J_per_g_K": 0.268, "mean_on_site_force_constant_N_per_m": {"La": 166, "Hf": 380, "O": 183, "Se": 108}, "rms_displacement_along_one_axis_at_298_K_Å": null, "rms_displacement_along_one_axis_at_0_K_Å": null, "rms_displacement_by_axis_at_298_K_Å": null}, "structure": {"cell": {"a": 4.061, "c": 24.788}, "sites": [["La", "4e", 0, 0, 0.3361], ["Hf", "4e", 0, 0, 0.0779], ["O", "2a", 0, 0, 0], ["O", "8g", 0, 0.5, 0.0983], ["Se", "4e", 0, 0, 0.2037]], "relaxed_in": "r²SCAN", "starting_structure": "a calculated one from the Open Quantum Materials Database"}, "ground_state": {"method": "r²SCAN", "program": "dft", "energy_above_hull_meV_per_atom": 15, "magnetic_order": "none"}, "notes_on_the_results": {"notes": ["No mode is imaginary at the wavevectors that were calculated. Between them the interpolation dips to 13i cm⁻¹ in a few modes, which is probably its own error. Calculated directly at q = (1/8, 0, 1/8), where it gave 9i, the lowest mode is 26 cm⁻¹.", "The zone's boundary is listed only where a wave doubles the cell. The softest mode there has 36% of its kinetic energy on La, 35% on Hf and 21% on Se, and moves the atoms mostly perpendicular to c.", "The displacements are unsettled and may be far off, and the sums at 50 to 200 K are less sure than the rest, since they rest on the longest waves, which the interpolation makes too soft."]}, "run_times": {"this_property": ["r²SCAN single point, 2 runs (11 atoms): 19 s (200 k-points) and 22 s (160 k-points) on 4 vCPUs (AMD EPYC).", "r²SCAN single point, 44 runs: from 16 s (11 atoms, 200 k-points) to 3.0 min (88 atoms, 20 k-points) on 16 vCPUs (AMD EPYC), summing to 44 min.", "r²SCAN DFPT permittivity and Born charges with their ground state (11 atoms, 100 k-points, further k-points of its own for the field's response): 22 s on 16 vCPUs (AMD EPYC).", "phonopy, phonon spectrum and thermal properties from given force constants (11 atoms): 3 s on 4 vCPUs (AMD EPYC).", "phonopy, phonon density of states from given force constants (11 atoms): 2 s on 4 vCPUs (AMD EPYC).", "phonopy, phonon dispersion from given force constants (11 atoms): 2 s on 4 vCPUs (AMD EPYC).", "Together these used 12 vCPU-hours."]}}